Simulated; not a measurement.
{"formula": "La4B4Cl5", "space_group": "C2/m", "property": "optical response and colour of a metal", "method": {"name": "r²SCAN", "program": "dft", "known_error": "In our tests on 21 metals, its reflectance near 633 nm missed the measured one by 4 percentage points in the median, but by 19 to 28 in copper, TiN and AuAl₂, and in an earlier test by 38 in VN."}, "notes": ["The spectrum is that of independent particles, without local fields or spin–orbit coupling. The free electrons' damping isn't calculated, but taken as 0.1 eV. The transitions between bands are smeared by 0.1 eV, and their lifetimes, which would smooth peaks and dips, are left out.", "A reflectance is a flat surface's at normal incidence, and the colour is that of its mirror reflection in daylight. They and ε are means over polarisations. The film is free-standing and has that mean ε, and the sunlight is AM1.5G. The sphere is far smaller than the wavelength, and a value for a range is a mean over photon energy. The dip is the lowest clear local minimum from 390 to 750 nm, and its place is only rough.", "The lowest plasmon is taken as the first energy at which ε₁ rises through zero with an ε₂ under 2, or under 5 if that zero is sharp. The strongest peak of energy loss can lie far higher."], "caution": "Some of these results are doubtful; see the notes after them.", "structure": {"cell": {"a": 16.796, "b": 4.27, "c": 9.365, "beta": 120.67}, "sites": [["La", "4i", 0.1604, 0, 0.2368], ["La", "4i", 0.4397, 0, 0.2036], ["B", "4g", 0, 0.3149, 0], ["B", "4i", 0.0239, 0, 0.9225], ["Cl", "2c", 0, 0, 0.5], ["Cl", "4i", 0.248, 0, 0.8498], ["Cl", "4i", 0.3503, 0, 0.5548]], "relaxed_in": "r²SCAN", "starting_structure": "a calculated one from the Materials Project"}, "values": {"unscreened_plasma_energy_of_free_electrons_eV": 1.91, "least_unscreened_plasma_energy_over_polarisations_eV": 0.37, "polarisation_of_plasmon_and_onset": "in the direction in which the crystal conducts best", "lowest_plasmon_eV": 1.64, "interband_onset_eV": null, "width_of_clear_window_above_plasmon_eV": 0.0, "reflectance_percent": {"450 nm": 22, "550 nm": 30, "633 nm": 21, "650 nm": 21}, "permittivity_at_633_nm": {"ε1": 7.1, "ε2": 2.6}, "dip_in_reflectance": {"wavelength_nm": 420, "reflectance_percent": 17}, "interband_ε2": {"0.5 eV": 11, "0.75 eV": 2.8, "1 eV": 2.4, "1.25 eV": 1.9, "1.5 eV": 2.3, "2 eV": 2.7, "3 eV": 3.1, "5 eV": 3.1}, "colour_CIELAB": {"L*": 60, "a*": -15, "b*": 6, "C*": 16}, "sunlight_absorbed_by_an_opaque_piece_percent": 69, "daylight_through_a_10_nm_film_percent": 56, "width_of_hyperbolic_range_eV": 1.03, "absorption_of_a_small_sphere_in_water_um2_per_um3": {"400 to 700 nm": 14, "700 to 1350 nm": 11}, "mean_interband_ε2_from_800_to_2500_nm": 3.0}, "ground_state": {"method": "r²SCAN", "program": "dft", "energy_above_hull_meV_per_atom": 0, "magnetic_order": "none"}, "notes_on_the_results": {"notes": ["The free electrons' plasma energy is 1.91 eV (3.2 along b, 0.5 at 17° from c and 0.4 at 47° from a). The plasmon is given for light polarised in the direction in which the crystal conducts best. With the transitions between bands, the lowest plasmon lies at 1.64 eV, where that polarisation's ε₁ rises through zero and ε₂, with the free electrons' part, is 1.5.", "Up to 8 eV, the mean ε₂ of the transitions between bands has local peaks of 7.1 at 2.4 eV and 4.3 at 4.0 eV. For light polarised in the direction in which the crystal conducts best, the ε₂ of the transitions between bands is already over 1 at 0.3 eV, the lowest energy that is looked at, so no onset is given. It is over 1 at the plasmon, so no clear window, in which it would stay under 1, opens there.", "At 633 nm, by axis, ε is 2.9 + 1.7i along b, 7.6 + 2.1i at 51° from a and 11 + 4.0i at 20° from c. Depending on the polarisation, the reflectance runs from 11 to 31%, a contrast of 20 points.", "Between 0.5 and 5 eV, a small sphere of it in water absorbs with its most prominent peak at 1.34 eV, where its cross-section for each volume is 24 μm² per μm³ and ε is −3.5 + 2.1i for the polarisation that absorbs most. By 5 eV that cross-section has risen further, to 30. The sphere's plasmon needs ε₁ near −3.5 and a small ε₂.", "From 0.43 eV to 1.46 eV the crystal is hyperbolic: ε₁ is negative for one polarisation and positive for another, and in both larger in size than ε₂. The loss matters least at 0.84 eV, where ε is −19 + 6.4i along b and 9.4 + 0.76i at 19° from c. Its lower end is set by the negative ε₁, and just beyond it ε is −69 + 73i along b. Its upper end is set by the negative ε₁, and just beyond it ε is −1.9 + 1.9i along b.", "Its free electrons move almost only along one direction. Such a metal often opens a gap by a Peierls distortion, which needs a larger cell or less symmetry than the relaxation allows. r²SCAN misplaces the f levels of La, so the transitions from or to them are unreliable."]}, "run_times": {"this_property": ["r²SCAN single point with independent-particle optics (13 atoms, 225 k-points, 130 empty bands): 24 min on 16 vCPUs (AMD EPYC)."]}}